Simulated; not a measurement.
{"formula": "LiRuIn2", "space_group": "Fm-3m", "property": "Raman spectrum", "method": {"name": "harmonic modes at Γ, from force constants by perturbation theory in r²SCAN", "program": "The DFT code, with our own scripts for the modes and their symmetries", "known_error": "In our tests on 8 metals, half of 23 measured Raman lines were met within 2.1%, but three were 13 to 15% off."}, "notes": ["The lines' areas aren't calculated.", "The k-points can move a metal's low modes far: in our tests a denser mesh raised one by half in one metal, and made a large imaginary one real in another."], "caution": "Some of these results are doubtful; see the notes after them.", "values": {"lines_allowed_by_symmetry": 1, "strongest_line_cm-1": 146, "strongest_line_percent_of_area": null, "strongest_line_efficiency_1e-9_per_cm_per_sr": null, "total_efficiency_1e-9_per_cm_per_sr": null, "lines": [{"frequency_cm-1": 146, "symmetry": "T2g", "kinetic_energy_and_motion": "In 100%"}], "optical_modes_by_where_symmetry_allows_them": {"Raman": "T2g", "infrared": "2T1u"}}, "structure": {"cell": {"a": 6.464}, "sites": [["Li", "4a", 0, 0, 0], ["Ru", "4b", 0.5, 0.5, 0.5], ["In", "8c", 0.25, 0.25, 0.25]], "relaxed_in": "r²SCAN", "starting_structure": "a measured one from the Crystallography Open Database"}, "ground_state": {"method": "r²SCAN", "program": "dft", "energy_above_hull_meV_per_atom": 54, "magnetic_order": "none"}, "notes_on_the_results": {"notes": ["In r²SCAN the crystal has no gap, so any laser would be in resonance.", "A separate calculation of its harmonic spectrum, by frozen waves, found no imaginary mode at its own wavevectors."]}, "run_times": {"this_property": ["r²SCAN DFPT Γ-point phonons with their ground state (4 atoms, 15×15×15 k-mesh): 3.6 min on 16 vCPUs (Intel Xeon)."]}}